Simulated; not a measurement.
{"formula": "Zr5Sn3", "space_group": "P6_3/mcm", "property": "relaxed structure and ground state", "method": {"name": "rVV10", "program": "VASP 6.6.1", "in_general": "The crystal is relaxed with density functional theory in VASP, a plane-wave PAW code, using rVV10, a nonlocal van der Waals functional, with spin. DFT starts from a learned potential's guess (PET-MAD or PET-OMat) where that lies near the starting structure, and from the starting structure too where the guess goes far. A few collinear magnetic orders are tried wherever a moment survives, and the relaxation keeps the starting symmetry unless such an order lowers it. All this is at 0 K, for perfectly ordered crystals, without zero-point energy, spin–orbit coupling or a Hubbard U. VASP gives the energies, forces and stresses, and our own optimiser moves the atoms and the cell, with the stress corrected for the finite cutoff."}, "structure": {"cell": {"a": 8.577, "c": 5.835}, "sites": [["Zr", "4d", "1/3", "2/3", 0], ["Zr", "6g", 0.2462, 0, 0.25], ["Sn", "6g", 0.6078, 0, 0.25]], "relaxed_in": "rVV10", "starting_structure": "a calculated one from the Materials Project", "before_relaxation": {"space_group": "P6_3/mcm", "cell": {"a": 8.524, "c": 5.798}, "sites": [["Zr", "4d", "1/3", "2/3", 0], ["Zr", "6g", 0.2493, 0, 0.25], ["Sn", "6g", 0.6092, 0, 0.25]]}}, "values": {"volume_Å3_per_atom": 23.24, "density_g_per_cm3": 7.26, "formation_energy_eV_per_atom": -0.496, "band_gap_eV": 0.0, "magnetic_order": "none"}, "notes_on_the_results": {"notes": ["Relaxed Zr₅Sn₃: space group P6_3/mcm, 16 atoms in the primitive cell, 23.24 Å³ per atom, 7.26 g/cm³", "Neighbours: Zr1 has 8 Zr (2 at 2.92 and 6 at 3.61 Å) and 6 Sn at 3.02 Å. Zr2 has 5 Sn (2 at 2.94, 1 at 3.10 and 2 at 3.17 Å) and 10 Zr (4 at 3.60, 4 at 3.61 and 2 at 3.66 Å). Sn has 9 Zr at 2.94 to 3.17 Å and 2 Sn at 3.45 Å.", "Formation energy: −0.496 eV per atom, from hcp Zr (space group P6_3/mmc) and grey Sn (space group Fd-3m).", "Magnetism: no moments. No lower state came from starting with parallel spins. The first, coarse run had moments, which died in the relaxation.", "Band gap (rVV10): none, so it is a metal. The density of states at the Fermi level, averaged over about 0.1 eV, is 0.59 per eV per atom."]}, "run_times": {"this_calculation": ["VASP, rVV10 single point, 4 runs (16 atoms): from 1.7 min (96 k-points, light settings) to 4.8 min (96 k-points, spin-polarised, light settings) on 32 vCPUs, summing to 13 min.", "The learned potential PET-OMat, finite-difference Hessian to precondition DFT's relaxation, 2 runs (16 atoms): 12 to 13 s each on 4 vCPUs (AMD EPYC).", "VASP, rVV10 relaxation, 2 runs (16 atoms, 80 k-points, spin-polarised, 4 steps): 8.7 to 11 min each on 32 vCPUs (AMD EPYC).", "VASP, rVV10 single point with band energies (16 atoms, 175 k-points, bands at 47 k-points): 11 min on 32 vCPUs (AMD EPYC).", "Together these used 23 vCPU-hours."]}}